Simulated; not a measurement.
{"formula": "VSbO2", "space_group": "C2/m", "property": "relaxed structure and formation energy", "method": {"name": "r²SCAN+U (U = 1 eV on V)", "program": "dft", "known_error": "On oxides and halides with a U in our tests, it missed measured formation enthalpies by 0.03 eV per atom and volumes by 1% on average. Its competing phases and elements may have used any of our builds. Put on one zero, their energies agreed within 0.13 meV per atom in nine of ten, but about one magnetic run in fifty ended in another state."}, "notes": ["A learned potential took the relaxation's first steps, and DFT finished it. No distortion of lower symmetry was looked for, except any that an order of spins or orbitals brings, so the crystal may be unstable against one.", "The values with spin–orbit coupling rest on a further run, with no atom moved and the spins started along c. All the others leave it out.", "The hull is built from a list of measured and predicted phases of these elements, in the same method. Most of those were relaxed by a learned potential and then loosely by DFT, which in a few left the potential's cell as it was.", "The energies of the metals with a U, and of O₂, F₂ and Cl₂, each have a shift that is fitted to measured formation enthalpies.", "The states at the Fermi level are averaged over about 0.1 eV.", "The formation energy is relative to V's fitted energy, rhombohedral Sb and O₂'s fitted energy.", "r²SCAN+U can choose the wrong magnetic order, or give one to a crystal that really has none.", "With a U, an order of the d orbitals can distort a crystal far more than it really does."], "caution": "Some of these results are doubtful; see the notes after them.", "values": {"formation_energy_eV_per_atom": -1.706, "energy_above_hull_meV_per_atom": 183, "band_gap_eV": 0.0, "states_at_fermi_level_per_eV_per_atom": 0.28, "unenhanced_sommerfeld_coefficient_mJ_per_K2_per_mol_of_atoms": 0.67, "density_g_per_cm3": 6.14, "volume_Å3_per_atom": 13.84, "magnetic_order": "ferromagnetic", "kind_of_order_is_decided_in_this_method": false, "net_moment_μB_per_formula_unit": 2.16, "formation_energy_with_spin_orbit_eV_per_atom": -1.701, "band_gap_with_spin_orbit_eV": 0.0, "states_at_fermi_level_with_spin_orbit_per_eV_per_atom": 0.29, "dimensions_of_bonding": 3, "is_polar": false, "nearest_neighbours_Å": {"V–O": 2.05, "Sb–O": 2.25}, "neighbours": {"V": "6 O (4 at 2.05 and 2 at 2.12 Å) [VO₆ octahedron, angles 81 to 99°]", "Sb": "2 O at 2.25 Å (180° apart) and 6 Sb (2 at 3.06 and 4 at 3.18 Å)", "O": "3 V (2 at 2.05 and 1 at 2.12 Å) and 1 Sb at 2.25 Å"}, "shortest_distances_of_other_pairs_Å": {"V–V": 3.06, "V–Sb": 3.71}, "lowest_mixture_of_other_formulas": [{"formula": "V3O5", "space_group": "P-1", "share_of_atoms": 0.571, "formation_energy_eV_per_atom": -2.519, "structure_is_from": "the Materials Project"}, {"formula": "VSbO4", "space_group": "I4_1md", "share_of_atoms": 0.214, "formation_energy_eV_per_atom": -2.094, "structure_is_from": "the Materials Project"}, {"formula": "Sb", "share_of_atoms": 0.214}], "energy_above_that_mixture_meV_per_atom": 183}, "structure": {"cell": {"a": 5.568, "b": 3.063, "c": 6.753, "beta": 106.02}, "sites": [["V", "2a", 0, 0, 0], ["Sb", "2d", 0, 0.5, 0.5], ["O", "4i", 0.3868, 0, 0.1541]], "relaxed_in": "r²SCAN+U (U = 1 eV on V)", "before_relaxation": {"source": "a calculated one from the Alexandria database", "space_group": "R-3m", "cell": {"a": 3.2, "c": 19.623}, "sites": [["V", "3a", 0, 0, 0], ["Sb", "3b", 0, 0, 0.5], ["O", "6c", 0, 0, 0.3842]]}}, "notes_on_the_results": {"notes": ["The crystal's relaxation began in space group R-3m with 4 atoms in the primitive cell, and didn't keep that symmetry.", "Through its 6 O, V shares edges with 6 V. That count leaves out Sb.", "No other structure of this formula was found to lie lower.", "The magnetic order is undecided, since the lowest states are too close to rank with confidence.", "Occupations of the d shells' natural orbitals, out of 1 for each spin, with U = 1 eV on V: V, majority 0.99, 0.98, 0.28, 0.27, 0.20 and minority 0.21, 0.18, 0.08, 0.06 × 2.", "The electrons with a U may settle in several states, and this is the lowest that a search found in this cell. The orbitals with a U have less symmetry than the starting structure, and the atoms were free to follow.", "The crystal comes out as a metal with its U, which suits insulators: a U favours moments, and an order of charges or orbitals that would open a gap can be missed."]}, "run_times": {"relaxation_and_ground_state": ["The learned potential PET-OMat, first guess at the structure, which DFT may not use (4 atoms): 11 s on 4 vCPUs (AMD EPYC).", "r²SCAN+U single point, 15 runs: from 7 s (4 atoms, 196 k-points, spin-polarised) to 20 s (8 atoms, 288 k-points, spin-polarised, light settings) on 4 vCPUs (AMD EPYC), summing to 3.1 min.", "r²SCAN+U single point, 8 runs (spin-polarised): from 8 s (8 atoms, 270 k-points, light settings) to 60 s (16 atoms, 960 k-points) on 16 vCPUs (AMD EPYC), summing to 2.6 min.", "r²SCAN+U search for the lowest filling of the orbitals, 3 runs (4 atoms, spin-polarised, light settings): from 6 s to 32 s (both of those: 50 k-points) on 4 vCPUs (AMD EPYC), summing to 63 s.", "r²SCAN+U relaxation (4 atoms, 722 k-points, spin-polarised, 9 steps): 48 s on 4 vCPUs (AMD EPYC).", "r²SCAN+U relaxation, 8 runs (spin-polarised): from 16 s (4 atoms, 720 k-points, 6 steps) to 2.0 min (16 atoms, 960 k-points, 9 steps) on 16 vCPUs (AMD EPYC), summing to 6.5 min.", "r²SCAN+U single point with band energies (4 atoms, 3,840 k-points, bands at 1,030 k-points, spin-polarised): 31 s on 16 vCPUs (AMD EPYC).", "r²SCAN+U single point with density of states (4 atoms, 2,888 k-points, spin-polarised): 29 s on 16 vCPUs (AMD EPYC).", "r²SCAN+U+SOC single point with density of states (4 atoms, 2,888 k-points): 58 s on 16 vCPUs (AMD EPYC).", "Together these used 3.3 vCPU-hours."]}}